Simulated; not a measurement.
{"formula": "HgCdSe2", "space_group": "Pmn2_1", "property": "dielectric response", "method": {"name": "r²SCAN perturbation theory for the field, and r²SCAN+rVV10 finite displacements for the vibrations, at 0 K", "program": "dft", "known_error": "In our tests against measurements, in r²SCAN, electronic permittivities were typically 5% off (81 crystals)."}, "notes": ["The remaining notes are on the crystal's structure and ground state.", "With spin–orbit coupling a gap in r²SCAN+rVV10 is usually too narrow, so it needn't be nearer the real one than the gap without."], "caution": "Some of these results are doubtful; see the notes after them.", "structure": {"cell": {"a": 4.333, "b": 8.648, "c": 6.125}, "sites": [["Hg", "2a", 0, 0.1281, 0], ["Cd", "2a", 0, 0.6259, -0.0004], ["Se", "2a", 0, 0.3781, 0.2531], ["Se", "2a", 0, 0.8751, 0.2482]], "relaxed_in": "r²SCAN+rVV10", "starting_structure": "a calculated one from the Alexandria database"}, "values": {"static_permittivity": null, "electronic_permittivity": null, "ionic_permittivity": null, "refractive_index": null, "principal_refractive_indices": null, "birefringence": null, "reflectance_below_the_gap": null, "electronic_polarisability_Å3_per_formula_unit": null, "static_permittivity_tensor": null, "electronic_permittivity_tensor": null, "born_charges_e": null, "infrared_active_frequencies_cm-1": null, "permittivity_that_each_adds": null, "other_optical_frequencies_cm-1": null, "highest_polar_longitudinal_frequency_cm-1": null}, "ground_state": {"method": "r²SCAN+rVV10", "program": "dft", "energy_above_hull_meV_per_atom": 16, "magnetic_order": "none"}, "notes_on_the_results": {"notes": ["The numbers that follow are only as calculated, and are too unsure to count as results. In r²SCAN+rVV10 the least direct gap is only 0.11 eV, under our limit of 0.3 eV, below which the response to a field may not be converged.", "Electronic permittivity ε∞, with the ions held: 11.00 along a, 10.26 along b and 10.26 along c, with a mean of 10.51. Well below the gap and above the vibrations, the mean gives a refractive index of 3.242, and the birefringence is 0.114. The least direct gap is only 0.11 eV in r²SCAN+rVV10, whose gaps are usually too narrow, so the electronic permittivity and the figures that grow with it may be too large. In our tests r²SCAN's ε∞ was 7% above measurement in GaAs, but 29% in Cu₂O, whose band edge has d states.", "Born charges in e, as means over directions: Hg +2.90, Cd +2.37, Se1 −2.56, Se2 −2.71. For a shift and a field along c they are +2.85, +2.40, −2.59 and −2.66.", "Static permittivity, with the ions free and the cell held: 18.9 along a, 16.3 along b and 17.6 along c, with a mean of 17.6. Of the 7.09 that the ions add to the mean permittivity, 1.62 comes from the vibration at 134 cm⁻¹ (kinetic energy 76% Se and 20% Hg), 1.60 from that at 144 cm⁻¹ (69% Se, 19% Cd and 12% Hg) and 1.49 from that at 144 cm⁻¹ (71% Se, 18% Cd and 10% Hg). The lowest vibration that adds 0.1 or more is at 18 cm⁻¹ (69% Hg, 16% Se and 14% Cd), and adds 0.33. The polar vibrations' mean frequency, weighted by what each adds and taken over inverse squares, is 51 cm⁻¹.", "Optical vibrations at Γ, without the longitudinal shift, run from 15 to 189 cm⁻¹, and number 21. The lowest optical vibration's kinetic energy is 84% Hg and 15% Se, and the highest one's 77% Se and 20% Cd. With the field that a long polar wave brings, the highest frequency in any direction is 195 cm⁻¹, and that vibration's kinetic energy is 68% Se and 32% Cd.", "The lowest frequency is too near zero to tell whether the crystal would distort, since for such a vibration a real one under 20 cm⁻¹ can't be told from an imaginary one.", "Spin–orbit coupling closes the gap in r²SCAN+rVV10, so these values, which leave it out, may be far off.", "The remaining notes are on the crystal's structure and ground state.", "In r²SCAN+rVV10, a gap as narrow as this crystal's is often half the real one, or less."]}, "run_times": {"this_property": ["r²SCAN+rVV10 finite-difference Γ-point phonons with their ground state (8 atoms, 180 k-points): 65 s on 16 vCPUs (AMD EPYC).", "r²SCAN DFPT permittivity and Born charges with their ground state (8 atoms, 180 k-points, 1,936-point k-mesh for the density and further k-points of its own for the field's response): 2.0 min on 16 vCPUs (Intel Xeon).", "Together these used 50 vCPU-minutes."]}}